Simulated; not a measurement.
{"material": "amorphous SiO₂/largely crystalline HfO₂ with an oxide layer of 50% Sn and 50% Te", "family": "dipole layers between amorphous silica and largely crystalline hafnia", "design": {"dopant": "Sn", "codopant": "Te", "share": 50}, "added_cations_1e14_per_cm2": {"Sn": 3.63, "Te": 3.63}, "method": "Learned potentials made this structure. NEP89 quenched the two films, and PET-MAD relaxed them, and then, with every mass set to 25 u, melted the middle of the stack at 5000 K, held it at 3200 K for 4.5 ps, cooled it to 1400 K in 9 ps and then to 100 K, and relaxed it. r²SCAN at 500 eV (PAW, Γ point, dipole correction) then relaxed it for up to 12 steps, towards 0.12 eV/Å. Atoms tagged 0 stayed where the potentials put them, and those tagged 2 moved as one body. The undoped stacks' and crystalline oxides' values were calculated beforehand in the DFT code, with the same PAW files. A threshold shift is the vacuum step of a blank, which is the same stack with a layer of HfO₂, less this stack's.", "check_against_measurements": "This method missed its check: for six elements, differences between mean shifts were 0.32 V off, where 0.25 was allowed and predicting no change gives 0.44. That supports a large change's direction, and not its size. The other quantities are unchecked. No measured shift was compared for Sn. No measured shift was compared for Te.", "limits": "There is no silicon channel, gate metal or fixed charge, and the layer was put at the interface by hand. The potentials have no explicit long-range electrostatics. PET-MAD's energies favour large dipoles more than r²SCAN's do, so it probably exaggerates differences between layers. The slab's free faces can set its gap. The melt's height is fixed by an assumed volume for each oxide, which the added thickness mostly repeats.", "note": "This is one small glass. Its step scatters from glass to glass by 0.6 to 1.2 V, depending on the layer, so only the mean of many is a prediction. A state's shares are as the DFT code divides it among the atoms, and another division would give other shares.", "zero_of_the_shifts": "The blank only adds HfO₂ to HfO₂, which should shift nothing, yet its vacuum step lies 0.26 ± 0.05 V from that of the stack with no layer, for an unknown cause. So the zero of these shifts is unsure by about that much, and those from the blank were mostly more negative than the measured ones.", "threshold_shift_of_all_cells_V": {"mean": -0.39, "standard_error": 0.078, "cells": 126, "mean_from_the_stack_with_no_layer": -0.134}, "r2SCAN": {"vacuum_step_hafnia_less_silica_eV": -0.479, "slab_gap_eV": 1.441, "highest_filled_state_shares": {"O": 0.95, "Si": 0.0, "Hf": 0.04, "Te": 0.0, "Sn": 0.0}, "lowest_empty_state_shares": {"O": 0.67, "Si": 0.02, "Hf": 0.03, "Te": 0.28, "Sn": 0.01}, "threshold_shift_V": -0.872, "largest_force_left_eV_per_angstrom": 2.598, "dopants": {"Sn": {"effective_coordination_number": 5.08, "oxygen_bond_angstrom": 2.095, "share_of_its_oxygens_on_Si": 0.11, "share_of_its_oxygens_on_Hf": 0.68}, "Te": {"effective_coordination_number": 3.23, "oxygen_bond_angstrom": 1.869, "share_of_its_oxygens_on_Si": 0.15, "share_of_its_oxygens_on_Hf": 0.46}}, "Si_O_Si_bridges": 45, "oxygens_on_one_Si": 6, "O_O_bonds": 0}, "structure_from_the_learned_potentials": {"cell_angstrom": [10.5, 10.5, 30.0], "elements": "O O O O Si O O Si O Si O Si O O O O O Si Si O O Si Si Si O Si O O O Si O O O Si Si O O O Si O Si O O Si O Si O O Si O O O O O Si O O O O O O Si O Si Si O O O Si O O Si O O Hf O O O O O Hf O Hf Hf O O O Hf Hf O Hf Hf O O Hf Hf O O O O O O O O O Hf O O Hf Hf O O O O O O O Hf O O O Hf Hf Hf O Hf Hf O O O Hf O O O Hf O O O Hf O Hf O Hf O O O Te Te O O O Sn O Sn O O O Te Sn O O O Te O O O Sn O", "tags": "111010101100111010101010011111110101000001110000000000011001110011110001112212122212112122222111111122121221212212112121112111222212211221112122111111111111111111111111", "positions_angstrom": [[1.092, 4.098, 10.985], [7.775, 8.446, 9.79], [9.644, 2.871, 12.136], [5.884, 2.443, 5.737], [0.659, 2.533, 11.638], [0.564, 1.267, 5.652], [7.24, 1.874, 12.363], [8.22, 1.629, 8.537], [8.582, 6.026, 9.701], [4.494, 5.004, 10.434], [4.979, 0.571, 7.502], [3.121, 4.092, 7.92], [6.624, 9.775, 11.95], [0.701, 9.329, 10.085], [9.558, 1.984, 14.922], [8.508, 2.124, 5.497], [9.184, 9.463, 11.781], [9.2, 8.319, 6.114], [1.492, 8.095, 9.336], [8.0, 7.351, 5.508], [5.715, 1.084, 9.911], [5.835, 0.018, 8.755], [7.776, 8.738, 11.404], [1.862, 1.843, 9.014], [3.276, 1.653, 5.868], [4.461, 7.718, 9.302], [8.353, 2.172, 10.03], [3.338, 4.934, 9.282], [1.718, 6.045, 12.616], [0.836, 5.667, 11.324], [7.653, 4.41, 11.539], [0.975, 6.669, 9.988], [7.012, 6.582, 7.785], [8.363, 5.861, 11.317], [3.934, 6.487, 6.407], [3.035, 8.22, 9.86], [9.583, 1.3, 7.734], [5.411, 6.386, 5.712], [4.66, 1.943, 6.687], [0.157, 7.94, 5.465], [6.974, 6.236, 6.184], [0.649, 0.792, 12.166], [3.198, 1.859, 9.953], [8.186, 2.844, 11.5], [1.915, 0.639, 7.922], [9.534, 1.0, 6.13], [1.792, 3.168, 8.052], [2.84, 7.321, 5.547], [8.152, 7.243, 8.745], [7.395, 0.229, 8.349], [2.162, 9.77, 5.662], [4.149, 7.168, 7.848], [7.429, 4.682, 5.866], [3.195, 5.057, 6.632], [1.643, 8.293, 6.044], [4.716, 1.406, 12.085], [5.166, 6.495, 10.14], [9.048, 9.944, 5.863], [7.467, 2.858, 7.779], [7.622, 7.187, 11.977], [5.261, 3.554, 10.336], [6.122, 0.721, 12.647], [4.41, 3.12, 7.776], [1.981, 0.748, 6.277], [4.657, 2.064, 10.598], [0.672, 1.876, 10.068], [5.378, 9.039, 9.152], [1.584, 2.89, 13.096], [7.337, 3.072, 6.171], [9.196, 7.953, 7.717], [1.437, 8.235, 7.641], [0.271, 9.818, 11.606], [3.657, 2.613, 17.116], [5.824, 8.541, 18.967], [2.223, 0.504, 24.107], [0.47, 6.903, 24.531], [0.211, 7.633, 15.061], [2.226, 9.751, 22.523], [2.309, 0.74, 18.698], [5.724, 9.758, 22.52], [9.222, 0.505, 24.105], [5.723, 7.231, 22.72], [7.327, 2.119, 18.95], [5.723, 0.508, 24.104], [5.718, 3.35, 18.919], [9.85, 0.459, 17.496], [5.723, 1.981, 22.714], [2.964, 4.785, 13.545], [7.474, 8.345, 23.003], [7.474, 4.463, 24.476], [5.722, 5.758, 24.108], [0.474, 3.09, 23.005], [3.974, 4.462, 24.48], [0.478, 3.438, 20.976], [7.486, 7.168, 19.373], [2.312, 4.393, 17.102], [4.238, 3.336, 14.376], [4.001, 5.862, 20.685], [5.802, 6.092, 18.834], [7.549, 1.821, 16.936], [0.473, 4.46, 24.476], [9.224, 7.226, 22.71], [5.611, 0.86, 18.798], [7.476, 6.905, 24.53], [7.528, 8.568, 20.912], [7.474, 3.095, 23.002], [2.223, 7.224, 22.717], [3.846, 6.484, 14.37], [3.972, 8.343, 23.007], [9.266, 4.493, 20.36], [7.473, 9.713, 24.478], [0.472, 9.71, 24.474], [7.494, 3.286, 20.796], [2.223, 1.974, 22.716], [0.628, 5.832, 17.215], [3.964, 8.568, 20.79], [3.971, 6.903, 24.535], [5.704, 4.729, 20.398], [9.224, 1.977, 22.716], [8.993, 5.868, 18.827], [3.921, 3.298, 20.804], [2.21, 4.67, 20.445], [3.972, 3.094, 23.005], [4.019, 7.291, 19.125], [7.447, 5.814, 20.82], [2.162, 9.879, 20.276], [2.222, 5.754, 24.109], [5.722, 4.509, 22.522], [3.972, 1.654, 24.531], [3.974, 9.712, 24.48], [3.944, 2.011, 19.113], [7.472, 1.655, 24.529], [9.22, 9.754, 22.52], [0.456, 8.623, 20.918], [5.713, 9.969, 20.317], [9.224, 4.503, 22.519], [0.473, 1.652, 24.534], [2.098, 8.336, 18.934], [0.403, 7.032, 18.815], [0.503, 5.864, 20.404], [9.223, 5.756, 24.103], [9.318, 2.932, 18.93], [0.474, 8.34, 23.002], [2.225, 4.502, 22.524], [9.836, 5.861, 11.937], [9.244, 8.376, 18.864], [8.718, 0.667, 15.986], [4.934, 6.551, 15.896], [1.698, 4.711, 15.172], [2.57, 5.772, 18.696], [4.207, 5.007, 16.642], [0.537, 1.82, 18.479], [5.868, 0.541, 14.219], [1.107, 1.801, 14.757], [1.993, 3.311, 18.925], [4.047, 4.975, 11.938], [3.92, 0.531, 20.597], [4.576, 1.841, 15.463], [10.245, 5.585, 15.31], [0.293, 0.557, 20.12], [2.966, 0.949, 14.963], [0.542, 10.321, 14.946], [1.527, 8.78, 14.449], [7.687, 0.476, 20.117], [1.084, 8.785, 12.6], [1.028, 2.669, 16.636], [9.283, 9.749, 20.4], [3.998, 7.711, 17.014]]}, "structure_after_r2SCAN": {"cell_angstrom": [10.5, 10.5, 30.0], "elements": "O O O O Si O O Si O Si O Si O O O O O Si Si O O Si Si Si O Si O O O Si O O O Si Si O O O Si O Si O O Si O Si O O Si O O O O O Si O O O O O O Si O Si Si O O O Si O O Si O O Hf O O O O O Hf O Hf Hf O O O Hf Hf O Hf Hf O O Hf Hf O O O O O O O O O Hf O O Hf Hf O O O O O O O Hf O O O Hf Hf Hf O Hf Hf O O O Hf O O O Hf O O O Hf O Hf O Hf O O O Te Te O O O Sn O Sn O O O Te Sn O O O Te O O O Sn O", "tags": "111010101100111010101010011111110101000001110000000000011001110011110001112212122212112122222111111122121221212212112121112111222212211221112122111111111111111111111111", "positions_angstrom": [[1.149, 4.164, 11.097], [7.726, 8.428, 9.781], [9.672, 2.857, 12.166], [5.884, 2.443, 5.737], [0.68, 2.596, 11.621], [0.564, 1.267, 5.652], [7.275, 1.823, 12.364], [8.22, 1.629, 8.537], [8.591, 6.022, 9.7], [4.473, 5.0, 10.411], [4.979, 0.571, 7.502], [3.121, 4.092, 7.92], [6.582, 9.713, 11.959], [0.624, 9.351, 10.016], [9.424, 1.334, 14.724], [8.508, 2.124, 5.497], [9.121, 9.383, 11.786], [9.2, 8.319, 6.114], [1.472, 8.124, 9.311], [8.0, 7.351, 5.508], [5.737, 1.078, 9.934], [5.835, 0.018, 8.755], [7.736, 8.665, 11.389], [1.862, 1.843, 9.014], [3.276, 1.653, 5.868], [4.428, 7.732, 9.304], [8.388, 2.152, 10.041], [3.318, 4.938, 9.269], [1.747, 6.143, 12.635], [0.848, 5.758, 11.333], [7.679, 4.376, 11.549], [0.967, 6.696, 9.978], [7.012, 6.582, 7.785], [8.366, 5.833, 11.307], [3.934, 6.487, 6.407], [3.006, 8.259, 9.855], [9.583, 1.3, 7.734], [5.411, 6.386, 5.712], [4.66, 1.943, 6.687], [0.157, 7.94, 5.465], [6.974, 6.236, 6.184], [0.538, 0.638, 12.243], [3.21, 1.877, 9.946], [8.218, 2.824, 11.502], [1.915, 0.639, 7.922], [9.534, 1.0, 6.13], [1.792, 3.168, 8.052], [2.84, 7.321, 5.547], [8.152, 7.243, 8.745], [7.395, 0.229, 8.349], [2.162, 9.77, 5.662], [4.149, 7.168, 7.848], [7.429, 4.682, 5.866], [3.195, 5.057, 6.632], [1.643, 8.293, 6.044], [4.738, 1.406, 12.057], [5.112, 6.511, 10.174], [9.048, 9.944, 5.863], [7.467, 2.858, 7.779], [7.578, 7.13, 11.959], [5.304, 3.574, 10.286], [6.148, 0.694, 12.503], [4.41, 3.12, 7.776], [1.981, 0.748, 6.277], [4.673, 2.102, 10.556], [0.715, 1.876, 10.128], [5.354, 9.053, 9.173], [1.637, 2.644, 13.007], [7.337, 3.072, 6.171], [9.196, 7.953, 7.717], [1.437, 8.235, 7.641], [0.209, 9.69, 11.577], [3.968, 1.383, 16.638], [5.779, 7.737, 18.803], [2.198, -0.319, 23.896], [0.445, 6.079, 24.321], [-0.141, 7.155, 14.668], [2.201, 8.927, 22.312], [2.299, 0.049, 18.504], [5.699, 8.935, 22.309], [9.197, -0.318, 23.894], [5.698, 6.408, 22.51], [7.313, 1.341, 18.763], [5.698, -0.316, 23.893], [5.683, 2.549, 18.68], [9.879, -0.18, 17.28], [5.698, 1.158, 22.503], [2.765, 4.566, 13.41], [7.449, 7.521, 22.792], [7.449, 3.639, 24.266], [5.698, 4.934, 23.898], [0.45, 2.267, 22.794], [3.949, 3.638, 24.269], [0.497, 2.578, 20.69], [7.448, 6.382, 19.182], [1.898, 3.961, 16.902], [4.286, 3.077, 14.154], [3.978, 5.042, 20.456], [5.76, 5.28, 18.568], [7.486, 1.075, 16.711], [0.448, 3.637, 24.266], [9.199, 6.403, 22.5], [5.647, 0.058, 18.637], [7.451, 6.081, 24.32], [7.492, 7.793, 20.702], [7.449, 2.271, 22.792], [2.198, 6.4, 22.506], [3.967, 5.8, 14.441], [3.947, 7.519, 22.796], [9.25, 3.714, 20.178], [7.448, 8.889, 24.268], [0.447, 8.887, 24.263], [7.469, 2.492, 20.554], [2.198, 1.15, 22.505], [0.445, 5.415, 17.015], [3.941, 7.804, 20.621], [3.946, 6.08, 24.324], [5.675, 3.92, 20.182], [9.199, 1.153, 22.505], [9.006, 5.124, 18.71], [3.879, 2.486, 20.575], [2.17, 3.854, 20.251], [3.948, 2.27, 22.794], [3.956, 6.528, 19.012], [7.373, 5.029, 20.613], [2.144, 9.147, 20.104], [2.198, 4.93, 23.898], [5.698, 3.686, 22.311], [3.947, 0.83, 24.32], [3.949, 8.888, 24.27], [3.988, 1.181, 18.944], [7.447, 0.832, 24.318], [9.196, 8.931, 22.31], [0.425, 7.789, 20.666], [5.727, 9.159, 20.148], [9.199, 3.68, 22.308], [0.448, 0.828, 24.324], [2.114, 7.667, 18.755], [0.388, 6.363, 18.856], [0.441, 5.048, 20.343], [9.198, 4.933, 23.892], [9.327, 2.202, 18.678], [0.449, 7.516, 22.792], [2.2, 3.679, 22.313], [9.838, 5.867, 11.931], [9.179, 7.648, 18.677], [8.71, -0.032, 15.827], [4.945, 5.511, 16.021], [1.443, 4.476, 14.952], [2.304, 5.153, 18.61], [3.858, 4.095, 16.618], [0.561, 1.119, 18.315], [5.829, 0.462, 14.166], [0.924, 1.177, 14.362], [2.073, 2.606, 18.546], [3.924, 4.834, 11.863], [3.922, -0.234, 20.391], [4.302, 1.401, 14.812], [9.916, 5.167, 15.181], [0.284, -0.24, 19.903], [2.922, 0.403, 14.17], [0.597, 9.718, 14.824], [1.388, 8.089, 14.205], [7.692, -0.289, 19.934], [1.047, 8.559, 12.393], [1.157, 2.019, 16.254], [9.26, 8.987, 20.219], [4.021, 6.822, 16.921]]}, "run_times": ["melt and quench of 2 cells with the learned potential PET-MAD, 64 runs (168 atoms): 2,907 to 5,144 s each on 4 vCPUs (AMD EPYC).", "r²SCAN relaxation, 128 runs (168 atoms): 144 to 926 s each on 16 vCPUs (AMD EPYC, Intel Xeon).", "HSE06 single point, 4 runs (168 atoms): 432 to 620 s each on 16 vCPUs (AMD EPYC)."]}